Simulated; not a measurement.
{"formula": "Cs3SbS4", "space_group": "Pnma", "property": "band gap", "method": {"name": "HSE06, without phonons or spin–orbit coupling, but for the values that name the coupling", "program": "dft", "known_error": "In our tests on 150 semiconductors to which it gave 1 to 4 eV, HSE06 missed the measured gap by 0.3 eV on average, and was up to about 1 eV too narrow in ionic ones."}, "notes": ["The change that spin–orbit coupling makes to the gap is from HSE06 made self-consistent with it."], "caution": "The crystal's structure or ground state is in some doubt; see the notes after the results.", "structure": {"cell": {"a": 9.886, "b": 11.59, "c": 9.983}, "sites": [["Cs", "4c", 0.1503, 0.25, 0.0889], ["Cs", "8d", 0.0461, 0.5403, 0.2973], ["Sb", "4c", 0.2253, 0.25, 0.5208], ["S", "4c", 0.0081, 0.25, 0.4247], ["S", "4c", 0.2026, 0.25, 0.7541], ["S", "8d", 0.1606, 0.5823, 0.9572]], "relaxed_in": "r²SCAN+rVV10", "starting_structure": "a measured one from the Crystallography Open Database"}, "values": {"band_gap_eV": 3.42, "gap_type": "direct", "valence_top_at": "Γ", "conduction_bottom_at": "Γ", "least_direct_gap_eV": 3.42, "band_gap_with_spin_orbit_eV": 3.42, "least_direct_gap_with_spin_orbit_eV": 3.42}, "ground_state": {"method": "r²SCAN+rVV10", "program": "dft", "energy_above_hull_meV_per_atom": 0, "band_gap_eV": 2.69, "band_gap_with_spin_orbit_eV": 2.69, "magnetic_order": "none"}, "notes_on_the_results": {"notes": ["The remaining notes are on the crystal's structure and ground state.", "Learned potentials relaxed some other structures of this formula and put them higher, and DFT didn't calculate them, so one may still be lower."]}, "run_times": {"this_property": ["HSE06 single point with band energies (32 atoms, 4 k-points, bands at 4 k-points): 25 s on 32 vCPUs (AMD EPYC).", "HSE06 single point (32 atoms, 4 k-points): 14 s on 32 vCPUs (AMD EPYC).", "HSE06+SOC single point (32 atoms, 4 k-points): 58 s on 32 vCPUs (AMD EPYC).", "Together these used 52 vCPU-minutes."]}}